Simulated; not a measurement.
{"material": "amorphous Hf₂Nd₂O₇ on 4H-SiC", "family": "amorphous insulators on GaN and silicon carbide", "design": {"channel": "4H-SiC", "host": "Nd", "guest": "Hf", "share": 0.5, "nitrogen": 0}, "what": "one periodic stack of amorphous Hf₂Nd₂O₇ and 4H-SiC(0001), with two interfaces", "formula": "Hf16Nd16C120H24O68Si120", "method": "Quenched from the melt with the learned potential PET-MAD, and partly relaxed in r²SCAN (our DFT code) with the channel's inner planes held. The barriers use this stack's line-up, HSE06 edges for the channel, and dielectric-dependent PBE0 edges for the vibrating glass. The channel is two mirrored halves, whose backs are capped with hydrogen and face each other across a gap.", "check_against_measurements": {"summary": "Barriers for holes were compared with 18 photoemission values from three groups, mostly of simple oxides on GaN. A change of insulator within one group's values was 0.63 eV off, against 1.03 eV for predicting no change, but among the metal oxides alone it was hardly better than predicting no change. Barriers for electrons failed the same check (1.6 eV off, no better than no change), and oxynitrides, the interface's own dipole and the other properties are unchecked.", "properties": {"barrier for holes": {"bar": "missed, with an error in a change of 0.63 eV, where 0.5 was allowed and predicting no change gives 1.03", "least_change_taken_as_resolved": "0.65 eV"}}, "failed": {"barrier for electrons": "an error in a change of 1.63 eV, against a bar of 0.50 and 1.60 for predicting no change"}}, "known_limit": "Against 12 measured cases on GaN and SiC, ten of this method's conduction edges were within about 0.8 eV, as often high as low. MgO's was about 3 eV too low, and that of an oxide of Al and Ti 1.5 eV too high. So a change in the barrier for electrons between insulators was no better than predicting none. Where our DFT code holds a lanthanide's 4f shell in the core, it uses pslibrary's PAW files with an added f projector. That projector was set by agreement with VASP, so a repeat in VASP isn't wholly independent.", "caveats": ["The learned potential treated Nd as La. DFT has Nd with its 4f shell in the core, so the edges leave out any 4f levels.", "By our own rule, a cell is partly crystallised if its cations' strongest Bragg peak is over half a perfect crystal's. Glassy ones have 0.15 to 0.4 of it, and some lie between.", "The hybrid's gaps of these glasses can miss those of real films by about 2 eV either way. Silica's is 9.9 eV against a measured 8.9 (Afanas'ev and Stesmans, 2000), and MgO's barriers on GaN are 2.3 eV for holes and 0.1 for electrons, against a measured 1.2 and 2.8 (Supardan and colleagues, 2019)."], "against_photoemission": "This very pair wasn't compared. In the check's Al₂Hf₂O₇ on 4H-SiC, the insulator's conduction edge over the channel's valence edge is 0.24 eV below one group's measured value, and the barrier for holes is 1.01 eV above one group's measured value. In the check's HfO₂ on 4H-SiC, the insulator's conduction edge over the channel's valence edge is 0.23 eV above one group's measured value, and the barrier for holes is 0.57 eV above one group's measured value. This design may miss by another amount.", "quench_ps": 13.8, "partly_crystallised": false, "strongest_bragg_peak_of_the_cations": 0.245, "barriers_ev": {"electrons": 0.326, "holes": 2.185}, "r2scan_gap_at_one_k_point_ev": 2.293, "largest_force_left_ev_angstrom": 0.117, "structure_from_learned_potential": {"lattice_angstrom": [[9.228, 5.328, 0.0], [-9.228, 5.328, 0.0], [0.0, 0.0, 44.602]], "sites_fractional": [["Si", 0.9963, 0.4982, 0.6169], ["Si", 0.162, 0.8315, 0.6158], ["Si", 0.9978, 0.9972, 0.6129], ["Si", 0.1664, 0.3337, 0.6151], ["Si", 0.337, 0.6681, 0.6148], ["Si", 0.3295, 0.169, 0.6154], ["Si", 0.5035, 0.5074, 0.6111], ["Si", 0.6681, 0.8383, 0.6119], ["Si", 0.4964, 0.9972, 0.6148], ["Si", 0.6612, 0.333, 0.6162], ["Si", 0.8304, 0.6652, 0.6128], ["Si", 0.8302, 0.1671, 0.6162], ["C", 0.1656, 0.6658, 0.6024], ["C", 0.3296, 0.0002, 0.602], ["C", 0.1648, 0.1663, 0.6003], ["C", 0.3324, 0.501, 0.6001], ["C", 0.4984, 0.8345, 0.5993], ["C", 0.4979, 0.3343, 0.6005], ["C", 0.6688, 0.6714, 0.5982], ["C", 0.835, 0.0049, 0.5998], ["C", 0.6634, 0.1669, 0.6019], ["C", 0.83, 0.4964, 0.6013], ["C", 0.9993, 0.8313, 0.5997], ["C", 0.9979, 0.3337, 0.6017], ["Si", 0.1662, 0.6663, 0.5588], ["Si", 0.3323, 0.9999, 0.5586], ["Si", 0.1665, 0.1667, 0.558], ["Si", 0.3326, 0.5002, 0.5578], ["Si", 0.4994, 0.8336, 0.5576], ["Si", 0.4997, 0.3329, 0.558], ["Si", 0.6673, 0.6676, 0.5569], ["Si", 0.8339, 0.0016, 0.5577], ["Si", 0.6663, 0.1669, 0.5587], ["Si", 0.8327, 0.4986, 0.5584], ["Si", 0.0004, 0.833, 0.5577], ["Si", 0.9993, 0.3334, 0.5588], ["C", 0.1667, 0.5, 0.544], ["C", 0.3333, 0.8333, 0.544], ["C", 0.1667, 1.0, 0.544], ["C", 0.3333, 0.3333, 0.544], ["C", 0.5, 0.6667, 0.544], ["C", 0.5, 0.1667, 0.544], ["C", 0.6667, 0.5, 0.544], ["C", 0.8333, 0.8333, 0.544], ["C", 0.6667, 1.0, 0.544], ["C", 0.8333, 0.3333, 0.544], ["C", 0.0, 0.6667, 0.544], ["C", 0.0, 0.1667, 0.544], ["Si", 0.1667, 0.5, 0.5015], ["Si", 0.3333, 0.8333, 0.5015], ["Si", 0.1667, 1.0, 0.5015], ["Si", 0.3333, 0.3333, 0.5015], ["Si", 0.5, 0.6667, 0.5015], ["Si", 0.5, 0.1667, 0.5015], ["Si", 0.6667, 0.5, 0.5015], ["Si", 0.8333, 0.8333, 0.5015], ["Si", 0.6667, 1.0, 0.5015], ["Si", 0.8333, 0.3333, 0.5015], ["Si", 0.0, 0.6667, 0.5015], ["Si", 0.0, 0.1667, 0.5015], ["C", 0.1667, 0.6667, 0.4874], ["C", 0.3333, 0.0, 0.4874], ["C", 0.1667, 0.1667, 0.4874], ["C", 0.3333, 0.5, 0.4874], ["C", 0.5, 0.8333, 0.4874], ["C", 0.5, 0.3333, 0.4874], ["C", 0.6667, 0.6667, 0.4874], ["C", 0.8333, 0.0, 0.4874], ["C", 0.6667, 0.1667, 0.4874], ["C", 0.8333, 0.5, 0.4874], ["C", 0.0, 0.8333, 0.4874], ["C", 0.0, 0.3333, 0.4874], ["Si", 0.1667, 0.6667, 0.4451], ["Si", 0.3333, 0.0, 0.4451], ["Si", 0.1667, 0.1667, 0.4451], ["Si", 0.3333, 0.5, 0.4451], ["Si", 0.5, 0.8333, 0.4451], ["Si", 0.5, 0.3333, 0.4451], ["Si", 0.6667, 0.6667, 0.4451], ["Si", 0.8333, 0.0, 0.4451], ["Si", 0.6667, 0.1667, 0.4451], ["Si", 0.8333, 0.5, 0.4451], ["Si", 0.0, 0.8333, 0.4451], ["Si", 0.0, 0.3333, 0.4451], ["C", 1.0, 0.5, 0.4311], ["C", 0.1667, 0.8333, 0.4311], ["C", 0.0, 0.0, 0.4311], ["C", 0.1667, 0.3333, 0.4311], ["C", 0.3333, 0.6667, 0.4311], ["C", 0.3333, 0.1667, 0.4311], ["C", 0.5, 0.5, 0.4311], ["C", 0.6667, 0.8333, 0.4311], ["C", 0.5, 1.0, 0.4311], ["C", 0.6667, 0.3333, 0.4311], ["C", 0.8333, 0.6667, 0.4311], ["C", 0.8333, 0.1667, 0.4311], ["Si", 1.0, 0.5, 0.3886], ["Si", 0.1667, 0.8333, 0.3886], ["Si", 0.0, 0.0, 0.3886], ["Si", 0.1667, 0.3333, 0.3886], ["Si", 0.3333, 0.6667, 0.3886], ["Si", 0.3333, 0.1667, 0.3886], ["Si", 0.5, 0.5, 0.3886], ["Si", 0.6667, 0.8333, 0.3886], ["Si", 0.5, 1.0, 0.3886], ["Si", 0.6667, 0.3333, 0.3886], ["Si", 0.8333, 0.6667, 0.3886], ["Si", 0.8333, 0.1667, 0.3886], ["C", 0.1667, 0.6667, 0.3745], ["C", 0.3333, 0.0, 0.3745], ["C", 0.1667, 0.1667, 0.3745], ["C", 0.3333, 0.5, 0.3745], ["C", 0.5, 0.8333, 0.3745], ["C", 0.5, 0.3333, 0.3745], ["C", 0.6667, 0.6667, 0.3745], ["C", 0.8333, 0.0, 0.3745], ["C", 0.6667, 0.1667, 0.3745], ["C", 0.8333, 0.5, 0.3745], ["C", 0.0, 0.8333, 0.3745], ["C", 0.0, 0.3333, 0.3745], ["H", 0.1667, 0.6667, 0.3505], ["H", 0.3333, 0.0, 0.3505], ["H", 0.1667, 0.1667, 0.3505], ["H", 0.3333, 0.5, 0.3505], ["H", 0.5, 0.8333, 0.3505], ["H", 0.5, 0.3333, 0.3505], ["H", 0.6667, 0.6667, 0.3505], ["H", 0.8333, 0.0, 0.3505], ["H", 0.6667, 0.1667, 0.3505], ["H", 0.8333, 0.5, 0.3505], ["H", 0.0, 0.8333, 0.3505], ["H", 0.0, 0.3333, 0.3505], ["Si", 0.996, 0.5026, 0.0003], ["Si", 0.1644, 0.8371, 0.9998], ["Si", 0.0004, 0.0012, 0.9981], ["Si", 0.1669, 0.3406, 0.9985], ["Si", 0.3362, 0.6712, 0.0011], ["Si", 0.3356, 0.1699, 0.9989], ["Si", 0.4992, 0.5028, 0.0021], ["Si", 0.6655, 0.8339, 0.0017], ["Si", 0.5024, 0.0027, 0.9996], ["Si", 0.666, 0.3374, 0.9994], ["Si", 0.8299, 0.6687, 0.0007], ["Si", 0.8337, 0.1756, 0.9993], ["C", 0.1663, 0.6691, 0.0132], ["C", 0.334, 0.0027, 0.0134], ["C", 0.1675, 0.1709, 0.0119], ["C", 0.3328, 0.5031, 0.0146], ["C", 0.5005, 0.8365, 0.0148], ["C", 0.5, 0.3356, 0.014], ["C", 0.6651, 0.6684, 0.0154], ["C", 0.8338, 0.0048, 0.0127], ["C", 0.6663, 0.1711, 0.0137], ["C", 0.8313, 0.5019, 0.0142], ["C", 0.9984, 0.8355, 0.0142], ["C", 0.0006, 0.338, 0.014], ["Si", 0.1664, 0.667, 0.0563], ["Si", 0.3334, 0.0007, 0.0561], ["Si", 0.1667, 0.1673, 0.0555], ["Si", 0.3328, 0.5002, 0.0568], ["Si", 0.5, 0.8339, 0.0569], ["Si", 0.5, 0.3332, 0.0565], ["Si", 0.6665, 0.667, 0.0572], ["Si", 0.8338, 0.0012, 0.0559], ["Si", 0.6666, 0.1676, 0.0562], ["Si", 0.8329, 0.5, 0.0565], ["Si", 0.9998, 0.834, 0.0563], ["Si", 0.0001, 0.334, 0.0563], ["C", 0.1667, 0.5, 0.0704], ["C", 0.3333, 0.8333, 0.0704], ["C", 0.1667, 1.0, 0.0704], ["C", 0.3333, 0.3333, 0.0704], ["C", 0.5, 0.6667, 0.0704], ["C", 0.5, 0.1667, 0.0704], ["C", 0.6667, 0.5, 0.0704], ["C", 0.8333, 0.8333, 0.0704], ["C", 0.6667, 1.0, 0.0704], ["C", 0.8333, 0.3333, 0.0704], ["C", 0.0, 0.6667, 0.0704], ["C", 0.0, 0.1667, 0.0704], ["Si", 0.1667, 0.5, 0.1129], ["Si", 0.3333, 0.8333, 0.1129], ["Si", 0.1667, 1.0, 0.1129], ["Si", 0.3333, 0.3333, 0.1129], ["Si", 0.5, 0.6667, 0.1129], ["Si", 0.5, 0.1667, 0.1129], ["Si", 0.6667, 0.5, 0.1129], ["Si", 0.8333, 0.8333, 0.1129], ["Si", 0.6667, 1.0, 0.1129], ["Si", 0.8333, 0.3333, 0.1129], ["Si", 0.0, 0.6667, 0.1129], ["Si", 0.0, 0.1667, 0.1129], ["C", 0.1667, 0.6667, 0.127], ["C", 0.3333, 0.0, 0.127], ["C", 0.1667, 0.1667, 0.127], ["C", 0.3333, 0.5, 0.127], ["C", 0.5, 0.8333, 0.127], ["C", 0.5, 0.3333, 0.127], ["C", 0.6667, 0.6667, 0.127], ["C", 0.8333, 0.0, 0.127], ["C", 0.6667, 0.1667, 0.127], ["C", 0.8333, 0.5, 0.127], ["C", 0.0, 0.8333, 0.127], ["C", 0.0, 0.3333, 0.127], ["Si", 0.1667, 0.6667, 0.1694], ["Si", 0.3333, 0.0, 0.1694], ["Si", 0.1667, 0.1667, 0.1694], ["Si", 0.3333, 0.5, 0.1694], ["Si", 0.5, 0.8333, 0.1694], ["Si", 0.5, 0.3333, 0.1694], ["Si", 0.6667, 0.6667, 0.1694], ["Si", 0.8333, 0.0, 0.1694], ["Si", 0.6667, 0.1667, 0.1694], ["Si", 0.8333, 0.5, 0.1694], ["Si", 0.0, 0.8333, 0.1694], ["Si", 0.0, 0.3333, 0.1694], ["C", 1.0, 0.5, 0.1833], ["C", 0.1667, 0.8333, 0.1833], ["C", 0.0, 0.0, 0.1833], ["C", 0.1667, 0.3333, 0.1833], ["C", 0.3333, 0.6667, 0.1833], ["C", 0.3333, 0.1667, 0.1833], ["C", 0.5, 0.5, 0.1833], ["C", 0.6667, 0.8333, 0.1833], ["C", 0.5, 1.0, 0.1833], ["C", 0.6667, 0.3333, 0.1833], ["C", 0.8333, 0.6667, 0.1833], ["C", 0.8333, 0.1667, 0.1833], ["Si", 1.0, 0.5, 0.2258], ["Si", 0.1667, 0.8333, 0.2258], ["Si", 0.0, 0.0, 0.2258], ["Si", 0.1667, 0.3333, 0.2258], ["Si", 0.3333, 0.6667, 0.2258], ["Si", 0.3333, 0.1667, 0.2258], ["Si", 0.5, 0.5, 0.2258], ["Si", 0.6667, 0.8333, 0.2258], ["Si", 0.5, 1.0, 0.2258], ["Si", 0.6667, 0.3333, 0.2258], ["Si", 0.8333, 0.6667, 0.2258], ["Si", 0.8333, 0.1667, 0.2258], ["C", 0.1667, 0.6667, 0.2399], ["C", 0.3333, 0.0, 0.2399], ["C", 0.1667, 0.1667, 0.2399], ["C", 0.3333, 0.5, 0.2399], ["C", 0.5, 0.8333, 0.2399], ["C", 0.5, 0.3333, 0.2399], ["C", 0.6667, 0.6667, 0.2399], ["C", 0.8333, 0.0, 0.2399], ["C", 0.6667, 0.1667, 0.2399], ["C", 0.8333, 0.5, 0.2399], ["C", 0.0, 0.8333, 0.2399], ["C", 0.0, 0.3333, 0.2399], ["H", 0.1667, 0.6667, 0.2639], ["H", 0.3333, 0.0, 0.2639], ["H", 0.1667, 0.1667, 0.2639], ["H", 0.3333, 0.5, 0.2639], ["H", 0.5, 0.8333, 0.2639], ["H", 0.5, 0.3333, 0.2639], ["H", 0.6667, 0.6667, 0.2639], ["H", 0.8333, 0.0, 0.2639], ["H", 0.6667, 0.1667, 0.2639], ["H", 0.8333, 0.5, 0.2639], ["H", 0.0, 0.8333, 0.2639], ["H", 0.0, 0.3333, 0.2639], ["Nd", 0.281, 0.317, 0.8051], ["O", 0.1605, 0.8409, 0.9633], ["Hf", 0.491, 0.3497, 0.934], ["O", 0.6042, 0.8188, 0.9041], ["O", 0.9873, 0.4955, 0.6539], ["O", 0.3295, 0.7645, 0.7872], ["Hf", 0.9859, 0.5097, 0.6981], ["O", 0.5934, 0.9769, 0.811], ["O", 0.0208, 0.3767, 0.9093], ["O", 0.6856, 0.5517, 0.7548], ["O", 0.4073, 0.7304, 0.8501], ["O", 0.103, 0.4857, 0.7673], ["O", 0.5559, 0.54, 0.9083], ["O", 0.2545, 0.4329, 0.8524], ["O", 0.6232, 0.7061, 0.8382], ["Nd", 0.2732, 0.088, 0.736], ["O", 0.8105, 0.3585, 0.7229], ["O", 0.8206, 0.0926, 0.731], ["O", 0.0692, 0.3761, 0.7103], ["O", 0.6391, 0.3294, 0.6538], ["Nd", 0.3276, 0.5831, 0.7384], ["O", 0.4968, 0.5036, 0.9648], ["O", 0.9497, 0.6725, 0.7105], ["O", 0.1711, 0.3694, 0.9622], ["O", 0.6374, 0.8217, 0.7695], ["Nd", 0.6643, 0.5403, 0.809], ["O", 0.7465, 0.1417, 0.9056], ["Hf", 0.5082, 0.6674, 0.9354], ["O", 0.1473, 0.8036, 0.8355], ["O", 0.519, 0.2813, 0.7122], ["Hf", 0.8292, 0.2976, 0.8239], ["O", 0.9877, 0.5033, 0.9628], ["O", 0.3271, 0.5662, 0.907], ["O", 0.5627, 0.1103, 0.7546], ["O", 0.8159, 0.6633, 0.9647], ["O", 0.267, 0.1303, 0.8389], ["Nd", 0.6279, 0.9931, 0.8662], ["Nd", 0.3492, 0.9702, 0.9292], ["Nd", 0.6305, 0.1358, 0.6918], ["O", 0.3591, 0.6796, 0.6516], ["O", 0.4136, 0.014, 0.875], ["O", 0.6546, 0.8188, 0.9647], ["O", 0.9949, 0.9822, 0.6496], ["O", 0.5881, 0.2723, 0.9076], ["O", 0.6691, 0.844, 0.6478], ["O", 0.9826, 0.4964, 0.8312], ["O", 0.8217, 0.1638, 0.6533], ["O", 0.4961, 0.4168, 0.8484], ["Hf", 0.4625, 0.573, 0.8684], ["O", 0.1912, 0.6601, 0.7088], ["O", 0.8298, 0.6655, 0.649], ["Nd", 0.8355, 0.7965, 0.7476], ["O", 0.8574, 0.1925, 0.7873], ["O", 0.9763, 0.9735, 0.8873], ["Hf", 0.9551, 0.8103, 0.679], ["O", 0.4398, 0.4991, 0.7018], ["Nd", 0.8225, 0.0037, 0.9326], ["Hf", 0.3212, 0.818, 0.6803], ["O", 0.3715, 0.9876, 0.7049], ["Hf", 0.4901, 0.7475, 0.807], ["Nd", 0.9595, 0.7307, 0.9263], ["Hf", 0.7995, 0.3275, 0.9272], ["Nd", 0.3757, 0.0061, 0.8077], ["Hf", 0.6451, 0.3477, 0.7521], ["O", 0.6326, 0.235, 0.8427], ["Hf", 0.9942, 0.2876, 0.7511], ["O", 0.3467, 0.6713, 0.9635], ["O", 0.5233, 0.5286, 0.6478], ["Hf", 0.683, 0.0296, 0.7672], ["O", 0.8345, 0.1938, 0.9627], ["O", 0.1757, 0.7117, 0.9142], ["O", 0.7564, 0.7707, 0.6982], ["O", 0.8639, 0.5124, 0.9063], ["O", 0.1683, 0.3286, 0.6511], ["O", 0.1523, 0.8242, 0.6539], ["Nd", 0.0639, 0.6641, 0.7886], ["O", 0.508, 0.9969, 0.9632], ["Nd", 0.1652, 0.6239, 0.8656], ["Nd", 0.0074, 0.1604, 0.6827], ["O", 0.897, 0.1834, 0.8488], ["Hf", 0.1597, 0.5274, 0.9373], ["Nd", 0.0197, 0.917, 0.8386], ["Nd", 0.0986, 0.2375, 0.8834], ["O", 0.0438, 0.9757, 0.7109], ["O", 0.1486, 0.2415, 0.7581], ["O", 0.4524, 0.2723, 0.7788], ["O", 0.6629, 0.3431, 0.9619], ["O", 0.1828, 0.9412, 0.7766], ["O", 0.3557, 0.1795, 0.9618], ["Hf", 0.4779, 0.3587, 0.6752], ["O", 0.3346, 0.246, 0.9018], ["O", 0.7728, 0.3975, 0.789], ["O", 0.4855, 0.9846, 0.6516], ["O", 0.4282, 0.5494, 0.7894], ["Hf", 0.5616, 0.6994, 0.6788], ["O", 0.3329, 0.1883, 0.6527], ["Hf", 0.4595, 0.2224, 0.8685], ["O", 0.8879, 0.7481, 0.8], ["O", 0.4814, 0.7952, 0.7049], ["O", 0.9949, 0.9932, 0.9617]]}, "structure_after_r2scan": {"lattice_angstrom": [[9.228, 5.328, 0.0], [-9.228, 5.328, 0.0], [0.0, 0.0, 44.602]], "sites_fractional": [["Si", 0.9977, 0.4965, 0.6169], ["Si", 0.1639, 0.8292, 0.6157], ["Si", 0.9985, 0.9945, 0.6132], ["Si", 0.1645, 0.3295, 0.6159], ["Si", 0.3368, 0.6648, 0.6147], ["Si", 0.3299, 0.1671, 0.6155], ["Si", 0.5029, 0.5042, 0.6118], ["Si", 0.6676, 0.8351, 0.6124], ["Si", 0.4968, 0.9944, 0.615], ["Si", 0.6616, 0.3303, 0.6164], ["Si", 0.8304, 0.6634, 0.6133], ["Si", 0.83, 0.1643, 0.6167], ["C", 0.1661, 0.6637, 0.6022], ["C", 0.3306, 0.9987, 0.6022], ["C", 0.1648, 0.1639, 0.6005], ["C", 0.3317, 0.4972, 0.6006], ["C", 0.499, 0.8321, 0.5995], ["C", 0.4985, 0.3325, 0.6008], ["C", 0.6681, 0.6684, 0.5986], ["C", 0.8348, 0.0021, 0.6003], ["C", 0.6637, 0.1646, 0.6022], ["C", 0.8305, 0.495, 0.6017], ["C", 0.9998, 0.8292, 0.5999], ["C", 0.9975, 0.3314, 0.602], ["Si", 0.1664, 0.6659, 0.5588], ["Si", 0.3323, 0.9996, 0.5587], ["Si", 0.1665, 0.1662, 0.5582], ["Si", 0.3325, 0.4993, 0.5581], ["Si", 0.4996, 0.8331, 0.5577], ["Si", 0.4997, 0.3328, 0.5581], ["Si", 0.6671, 0.6672, 0.5572], ["Si", 0.8339, 0.0012, 0.558], ["Si", 0.6665, 0.1665, 0.5588], ["Si", 0.8326, 0.4983, 0.5586], ["Si", 0.0004, 0.8326, 0.5578], ["Si", 0.9992, 0.3328, 0.559], ["C", 0.1667, 0.5, 0.544], ["C", 0.3333, 0.8333, 0.544], ["C", 0.1667, 1.0, 0.544], ["C", 0.3333, 0.3333, 0.544], ["C", 0.5, 0.6667, 0.544], ["C", 0.5, 0.1667, 0.544], ["C", 0.6667, 0.5, 0.544], ["C", 0.8333, 0.8333, 0.544], ["C", 0.6667, 1.0, 0.544], ["C", 0.8333, 0.3333, 0.544], ["C", 0.0, 0.6667, 0.544], ["C", 0.0, 0.1667, 0.544], ["Si", 0.1667, 0.5, 0.5015], ["Si", 0.3333, 0.8333, 0.5015], ["Si", 0.1667, 1.0, 0.5015], ["Si", 0.3333, 0.3333, 0.5015], ["Si", 0.5, 0.6667, 0.5015], ["Si", 0.5, 0.1667, 0.5015], ["Si", 0.6667, 0.5, 0.5015], ["Si", 0.8333, 0.8333, 0.5015], ["Si", 0.6667, 1.0, 0.5015], ["Si", 0.8333, 0.3333, 0.5015], ["Si", 0.0, 0.6667, 0.5015], ["Si", 0.0, 0.1667, 0.5015], ["C", 0.1667, 0.6667, 0.4874], ["C", 0.3333, 0.0, 0.4874], ["C", 0.1667, 0.1667, 0.4874], ["C", 0.3333, 0.5, 0.4874], ["C", 0.5, 0.8333, 0.4874], ["C", 0.5, 0.3333, 0.4874], ["C", 0.6667, 0.6667, 0.4874], ["C", 0.8333, 0.0, 0.4874], ["C", 0.6667, 0.1667, 0.4874], ["C", 0.8333, 0.5, 0.4874], ["C", 0.0, 0.8333, 0.4874], ["C", 0.0, 0.3333, 0.4874], ["Si", 0.1667, 0.6667, 0.4451], ["Si", 0.3333, 0.0, 0.4451], ["Si", 0.1667, 0.1667, 0.4451], ["Si", 0.3333, 0.5, 0.4451], ["Si", 0.5, 0.8333, 0.4451], ["Si", 0.5, 0.3333, 0.4451], ["Si", 0.6667, 0.6667, 0.4451], ["Si", 0.8333, 0.0, 0.4451], ["Si", 0.6667, 0.1667, 0.4451], ["Si", 0.8333, 0.5, 0.4451], ["Si", 0.0, 0.8333, 0.4451], ["Si", 0.0, 0.3333, 0.4451], ["C", 1.0, 0.5, 0.4311], ["C", 0.1667, 0.8333, 0.4311], ["C", 0.0, 0.0, 0.4311], ["C", 0.1667, 0.3333, 0.4311], ["C", 0.3333, 0.6667, 0.4311], ["C", 0.3333, 0.1667, 0.4311], ["C", 0.5, 0.5, 0.4311], ["C", 0.6667, 0.8333, 0.4311], ["C", 0.5, 1.0, 0.4311], ["C", 0.6667, 0.3333, 0.4311], ["C", 0.8333, 0.6667, 0.4311], ["C", 0.8333, 0.1667, 0.4311], ["Si", 1.0, 0.5, 0.3886], ["Si", 0.1667, 0.8333, 0.3886], ["Si", 0.0, 0.0, 0.3886], ["Si", 0.1667, 0.3333, 0.3886], ["Si", 0.3333, 0.6667, 0.3886], ["Si", 0.3333, 0.1667, 0.3886], ["Si", 0.5, 0.5, 0.3886], ["Si", 0.6667, 0.8333, 0.3886], ["Si", 0.5, 1.0, 0.3886], ["Si", 0.6667, 0.3333, 0.3886], ["Si", 0.8333, 0.6667, 0.3886], ["Si", 0.8333, 0.1667, 0.3886], ["C", 0.1667, 0.6667, 0.3745], ["C", 0.3333, 0.0, 0.3745], ["C", 0.1667, 0.1667, 0.3745], ["C", 0.3333, 0.5, 0.3745], ["C", 0.5, 0.8333, 0.3745], ["C", 0.5, 0.3333, 0.3745], ["C", 0.6667, 0.6667, 0.3745], ["C", 0.8333, 0.0, 0.3745], ["C", 0.6667, 0.1667, 0.3745], ["C", 0.8333, 0.5, 0.3745], ["C", 0.0, 0.8333, 0.3745], ["C", 0.0, 0.3333, 0.3745], ["H", 0.1667, 0.6667, 0.3505], ["H", 0.3333, 0.0, 0.3505], ["H", 0.1667, 0.1667, 0.3505], ["H", 0.3333, 0.5, 0.3505], ["H", 0.5, 0.8333, 0.3505], ["H", 0.5, 0.3333, 0.3505], ["H", 0.6667, 0.6667, 0.3505], ["H", 0.8333, 0.0, 0.3505], ["H", 0.6667, 0.1667, 0.3505], ["H", 0.8333, 0.5, 0.3505], ["H", 0.0, 0.8333, 0.3505], ["H", 0.0, 0.3333, 0.3505], ["Si", 0.9975, 0.5003, 0.9997], ["Si", 0.1646, 0.8351, 0.9992], ["Si", 0.0024, 0.0007, 0.998], ["Si", 0.1679, 0.3388, 0.9986], ["Si", 0.3381, 0.6692, 0.0007], ["Si", 0.3364, 0.1679, 0.9988], ["Si", 0.5001, 0.5, 0.0016], ["Si", 0.6648, 0.8314, 0.0019], ["Si", 0.5019, 0.0005, 0.9991], ["Si", 0.6683, 0.3358, 0.9993], ["Si", 0.8313, 0.6683, 0.9994], ["Si", 0.834, 0.1726, 0.9995], ["C", 0.1676, 0.6676, 0.0127], ["C", 0.3338, 0.0007, 0.0131], ["C", 0.1689, 0.1699, 0.0119], ["C", 0.3344, 0.5015, 0.0144], ["C", 0.5006, 0.8352, 0.0147], ["C", 0.5013, 0.3339, 0.0138], ["C", 0.6659, 0.6663, 0.015], ["C", 0.8341, 0.0026, 0.0126], ["C", 0.6665, 0.1688, 0.0136], ["C", 0.8333, 0.5017, 0.0136], ["C", 0.9993, 0.8343, 0.0138], ["C", 0.0009, 0.3358, 0.0138], ["Si", 0.1667, 0.6667, 0.0559], ["Si", 0.3332, 0.0001, 0.0559], ["Si", 0.1671, 0.1672, 0.0554], ["Si", 0.3332, 0.5, 0.0566], ["Si", 0.4998, 0.8337, 0.0567], ["Si", 0.5003, 0.333, 0.0563], ["Si", 0.6666, 0.6664, 0.0568], ["Si", 0.8337, 0.0007, 0.0558], ["Si", 0.6664, 0.167, 0.0561], ["Si", 0.8333, 0.5001, 0.0561], ["Si", 0.9998, 0.8336, 0.056], ["Si", 0.0001, 0.3336, 0.0562], ["C", 0.1667, 0.5, 0.0704], ["C", 0.3333, 0.8333, 0.0704], ["C", 0.1667, 1.0, 0.0704], ["C", 0.3333, 0.3333, 0.0704], ["C", 0.5, 0.6667, 0.0704], ["C", 0.5, 0.1667, 0.0704], ["C", 0.6667, 0.5, 0.0704], ["C", 0.8333, 0.8333, 0.0704], ["C", 0.6667, 1.0, 0.0704], ["C", 0.8333, 0.3333, 0.0704], ["C", 0.0, 0.6667, 0.0704], ["C", 0.0, 0.1667, 0.0704], ["Si", 0.1667, 0.5, 0.1129], ["Si", 0.3333, 0.8333, 0.1129], ["Si", 0.1667, 1.0, 0.1129], ["Si", 0.3333, 0.3333, 0.1129], ["Si", 0.5, 0.6667, 0.1129], ["Si", 0.5, 0.1667, 0.1129], ["Si", 0.6667, 0.5, 0.1129], ["Si", 0.8333, 0.8333, 0.1129], ["Si", 0.6667, 1.0, 0.1129], ["Si", 0.8333, 0.3333, 0.1129], ["Si", 0.0, 0.6667, 0.1129], ["Si", 0.0, 0.1667, 0.1129], ["C", 0.1667, 0.6667, 0.127], ["C", 0.3333, 0.0, 0.127], ["C", 0.1667, 0.1667, 0.127], ["C", 0.3333, 0.5, 0.127], ["C", 0.5, 0.8333, 0.127], ["C", 0.5, 0.3333, 0.127], ["C", 0.6667, 0.6667, 0.127], ["C", 0.8333, 0.0, 0.127], ["C", 0.6667, 0.1667, 0.127], ["C", 0.8333, 0.5, 0.127], ["C", 0.0, 0.8333, 0.127], ["C", 0.0, 0.3333, 0.127], ["Si", 0.1667, 0.6667, 0.1694], ["Si", 0.3333, 0.0, 0.1694], ["Si", 0.1667, 0.1667, 0.1694], ["Si", 0.3333, 0.5, 0.1694], ["Si", 0.5, 0.8333, 0.1694], ["Si", 0.5, 0.3333, 0.1694], ["Si", 0.6667, 0.6667, 0.1694], ["Si", 0.8333, 0.0, 0.1694], ["Si", 0.6667, 0.1667, 0.1694], ["Si", 0.8333, 0.5, 0.1694], ["Si", 0.0, 0.8333, 0.1694], ["Si", 0.0, 0.3333, 0.1694], ["C", 1.0, 0.5, 0.1833], ["C", 0.1667, 0.8333, 0.1833], ["C", 0.0, 0.0, 0.1833], ["C", 0.1667, 0.3333, 0.1833], ["C", 0.3333, 0.6667, 0.1833], ["C", 0.3333, 0.1667, 0.1833], ["C", 0.5, 0.5, 0.1833], ["C", 0.6667, 0.8333, 0.1833], ["C", 0.5, 1.0, 0.1833], ["C", 0.6667, 0.3333, 0.1833], ["C", 0.8333, 0.6667, 0.1833], ["C", 0.8333, 0.1667, 0.1833], ["Si", 1.0, 0.5, 0.2258], ["Si", 0.1667, 0.8333, 0.2258], ["Si", 0.0, 0.0, 0.2258], ["Si", 0.1667, 0.3333, 0.2258], ["Si", 0.3333, 0.6667, 0.2258], ["Si", 0.3333, 0.1667, 0.2258], ["Si", 0.5, 0.5, 0.2258], ["Si", 0.6667, 0.8333, 0.2258], ["Si", 0.5, 1.0, 0.2258], ["Si", 0.6667, 0.3333, 0.2258], ["Si", 0.8333, 0.6667, 0.2258], ["Si", 0.8333, 0.1667, 0.2258], ["C", 0.1667, 0.6667, 0.2399], ["C", 0.3333, 0.0, 0.2399], ["C", 0.1667, 0.1667, 0.2399], ["C", 0.3333, 0.5, 0.2399], ["C", 0.5, 0.8333, 0.2399], ["C", 0.5, 0.3333, 0.2399], ["C", 0.6667, 0.6667, 0.2399], ["C", 0.8333, 0.0, 0.2399], ["C", 0.6667, 0.1667, 0.2399], ["C", 0.8333, 0.5, 0.2399], ["C", 0.0, 0.8333, 0.2399], ["C", 0.0, 0.3333, 0.2399], ["H", 0.1667, 0.6667, 0.2639], ["H", 0.3333, 0.0, 0.2639], ["H", 0.1667, 0.1667, 0.2639], ["H", 0.3333, 0.5, 0.2639], ["H", 0.5, 0.8333, 0.2639], ["H", 0.5, 0.3333, 0.2639], ["H", 0.6667, 0.6667, 0.2639], ["H", 0.8333, 0.0, 0.2639], ["H", 0.6667, 0.1667, 0.2639], ["H", 0.8333, 0.5, 0.2639], ["H", 0.0, 0.8333, 0.2639], ["H", 0.0, 0.3333, 0.2639], ["Nd", 0.3139, 0.3055, 0.8059], ["O", 0.1594, 0.8366, 0.9626], ["Hf", 0.5019, 0.3408, 0.9342], ["O", 0.627, 0.8145, 0.9044], ["O", 0.993, 0.4949, 0.6542], ["O", 0.3645, 0.7498, 0.7828], ["Hf", 0.9945, 0.4973, 0.6982], ["O", 0.6158, 0.9634, 0.8109], ["O", 0.0426, 0.3798, 0.9065], ["O", 0.705, 0.5346, 0.7565], ["O", 0.4241, 0.7077, 0.8486], ["O", 0.126, 0.4715, 0.7683], ["O", 0.5594, 0.5259, 0.9078], ["O", 0.2673, 0.4049, 0.8534], ["O", 0.6437, 0.6884, 0.8384], ["Nd", 0.2797, 0.0759, 0.7361], ["O", 0.8087, 0.3472, 0.7201], ["O", 0.8503, 0.0876, 0.7312], ["O", 0.0773, 0.3614, 0.7116], ["O", 0.639, 0.3227, 0.6542], ["Nd", 0.3453, 0.5877, 0.7391], ["O", 0.4983, 0.4961, 0.964], ["O", 0.9597, 0.6635, 0.7101], ["O", 0.1722, 0.3664, 0.9623], ["O", 0.6798, 0.8139, 0.7706], ["Nd", 0.6952, 0.5359, 0.8089], ["O", 0.7769, 0.14, 0.9037], ["Hf", 0.5143, 0.6606, 0.9349], ["O", 0.1926, 0.7898, 0.8342], ["O", 0.5182, 0.2675, 0.7132], ["Hf", 0.8489, 0.2828, 0.8244], ["O", 0.9926, 0.4975, 0.962], ["O", 0.3398, 0.5689, 0.9061], ["O", 0.5863, 0.0926, 0.7539], ["O", 0.8193, 0.6676, 0.9633], ["O", 0.2974, 0.1087, 0.8359], ["Nd", 0.6374, 0.9795, 0.8668], ["Nd", 0.3455, 0.9702, 0.9293], ["Nd", 0.6259, 0.1292, 0.6911], ["O", 0.3554, 0.673, 0.6514], ["O", 0.4346, 0.9984, 0.8783], ["O", 0.6511, 0.8161, 0.965], ["O", 0.9975, 0.9776, 0.65], ["O", 0.6033, 0.2621, 0.908], ["O", 0.6703, 0.8381, 0.6486], ["O", 0.004, 0.4813, 0.8319], ["O", 0.8206, 0.158, 0.6541], ["O", 0.5163, 0.3983, 0.8468], ["Hf", 0.4775, 0.5526, 0.8676], ["O", 0.1994, 0.6485, 0.7097], ["O", 0.8305, 0.6652, 0.6496], ["Nd", 0.8616, 0.7749, 0.7474], ["O", 0.8812, 0.1823, 0.7874], ["O", 0.0112, 0.9443, 0.8876], ["Hf", 0.9684, 0.8067, 0.6787], ["O", 0.4547, 0.498, 0.7039], ["Nd", 0.819, 0.994, 0.9353], ["Hf", 0.326, 0.8076, 0.6805], ["O", 0.3784, 0.9779, 0.7052], ["Hf", 0.5202, 0.7352, 0.8067], ["Nd", 0.9696, 0.7283, 0.9254], ["Hf", 0.809, 0.3207, 0.9265], ["Nd", 0.4101, 0.0023, 0.8022], ["Hf", 0.6569, 0.3295, 0.7522], ["O", 0.6513, 0.2095, 0.8439], ["Hf", 0.0268, 0.2724, 0.7528], ["O", 0.3513, 0.6664, 0.9629], ["O", 0.5235, 0.5214, 0.6488], ["Hf", 0.7122, 0.0172, 0.7666], ["O", 0.8337, 0.1863, 0.9626], ["O", 0.1813, 0.7092, 0.9129], ["O", 0.7708, 0.7688, 0.7001], ["O", 0.8714, 0.5054, 0.9063], ["O", 0.16, 0.3173, 0.6519], ["O", 0.1571, 0.8198, 0.6541], ["Nd", 0.1009, 0.6568, 0.7904], ["O", 0.5051, 0.9936, 0.9626], ["Nd", 0.1889, 0.6102, 0.8667], ["Nd", 0.9979, 0.1462, 0.6824], ["O", 0.9157, 0.1621, 0.8483], ["Hf", 0.1666, 0.5248, 0.9371], ["Nd", 0.065, 0.9009, 0.8398], ["Nd", 0.0964, 0.2188, 0.8831], ["O", 0.0565, 0.9713, 0.7111], ["O", 0.175, 0.221, 0.7614], ["O", 0.4615, 0.2375, 0.7784], ["O", 0.6684, 0.3402, 0.9617], ["O", 0.2063, 0.9129, 0.7736], ["O", 0.3579, 0.175, 0.9616], ["Hf", 0.4812, 0.3517, 0.6761], ["O", 0.3487, 0.221, 0.9011], ["O", 0.7769, 0.3706, 0.7906], ["O", 0.4864, 0.979, 0.6518], ["O", 0.458, 0.5361, 0.7896], ["Hf", 0.5789, 0.6955, 0.6804], ["O", 0.3354, 0.186, 0.6529], ["Hf", 0.4776, 0.2031, 0.8684], ["O", 0.9225, 0.7339, 0.8011], ["O", 0.4916, 0.7896, 0.7048], ["O", 0.0, 0.9975, 0.9615]]}, "definitions": "The barrier for holes is the channel's valence edge less the insulator's, and that for electrons is the insulator's conduction edge less the channel's. By our own rule, the glass's valence edge passes over one filled level for every 20 anions, which in oxides usually puts it 0.2 to 0.7 eV under the highest, and with nitrogen can put it further. Its conduction edge passes over up to as many empty levels that are spread over fewer than ten atoms.", "run_times": ["r²SCAN and HSE06 on the channel's crystal in our DFT code (8 atoms): 8 s on 16 vCPUs (Intel Xeon).", "melt, quench and vibrations of the glass with PET-MAD, 6 runs (99 atoms): 936 to 2,551 s each on 4 vCPUs (AMD EPYC, Intel Xeon).", "r²SCAN relaxation of the glass in our DFT code, 6 runs (99 atoms): 188 to 785 s each on 16 vCPUs (AMD EPYC, Intel Xeon).", "levels of the glass in our DFT code, once with HSE06 and twice with dielectric-dependent PBE0, 6 runs (99 atoms): 411 to 823 s each on 16 vCPUs (AMD EPYC, Intel Xeon).", "melt and quench of the insulator on the channel with PET-MAD, 10 runs (268 atoms): 1,290 to 2,405 s each on 16 vCPUs (AMD EPYC).", "r²SCAN relaxation of the stack in our DFT code, 10 runs (364 atoms): 266 to 1,023 s each on 16 vCPUs (AMD EPYC, Intel Xeon)."]}